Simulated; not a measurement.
{"material": "perovskite SrTiO₃ with 1 Hf for Ti in 4 formula units, as a (001) film clamped to the lattice of SrRuO₃", "wanted": "its permittivity, soft modes and gap, as a capacitor's dielectric", "series": ["perovskite SrTiO₃ with 1 M for Ti in 4 formula units, as a (001) film clamped to the lattice of SrRuO₃: M changes", "perovskite SrTiO₃ with 1 Hf for Ti in 4 formula units, as a (hkl) film clamped to the lattice of SrRuO₃: the film's plane changes", "perovskite SrTiO₃ with 1 Hf for Ti in 4 formula units, as a (001) film clamped to the lattice of an electrode: the electrode changes"], "method": "Plane-wave PAW DFT in VASP 6.6.1 (a patched build, r10), at 0 K and without spin, in a neutral periodic cell, Sr₄Ti₃HfO₁₂. It has a cutoff of 600 eV, mostly the GW potentials, a correction for Pulay stress, and 16 k-points, moved a quarter of a step off Γ. The learned potential PET-MAD searched for distortions from 33 shaken starts, and PBEsol relaxed its lowest minimum. Each functional relaxed the atoms and the lattice itself, and went on downhill wherever a vibration at Γ was unstable, alone or with a strain, whose stiffness was taken from the learned potential. So only distortions with this cell's period were tried. The film is a bulk cell with no surfaces, which can stretch and shear out of its plane. Its strain is counted from the stress-free cell's lattice in the same functional, made cubic at its own volume, and is positive in tension. The electrode gives only its lattice, which is relaxed in that functional without spin. The misfit is between the two crystals' lattices, each averaged to its ideal phase's symmetry. Force constants are by central differences: along all 57 directions in PBEsol, and along the soft and polar ones (15 in r²SCAN+rVV10 and 14 in the LDA) in the others, with PBEsol's between the rest. Optical permittivities and Born charges are by perturbation theory, which VASP doesn't have for meta-GGAs. So each permittivity that is labelled r²SCAN+rVV10 has that functional's structure and forces, but PBEsol's optical part and Born charges on that structure. For fields of 1 MV/cm, the atoms are relaxed at fixed strain under the field's forces on their zero-field Born charges, with the symmetry that the field leaves. Gaps are on a finer mesh through Γ. A hybrid's is for the r²SCAN+rVV10 structure, as PBEsol's gap there plus the hybrid's change from it on a coarse mesh. The dielectric-dependent hybrid is PBE0 with its share of exact exchange set to 1 over PBEsol's mean optical permittivity there.", "definitions": "Permittivities are relative and at fixed strain, for one domain with classical ions at 0 K, and have no part from moving walls, hopping defects or carriers. a, b and c are the conventional axes of the ideal perovskite structure, as this cell deforms them. Where it shears them, values along a, b and c are along the three perpendicular directions that lie nearest to them. A mean is a third of the trace. A numerical range is for every force constant being 0.1 eV/Å² stiffer or softer, and a permittivity is given as over a value where a direction that carries a dipole is too flat to resolve. The permittivity between two fields is the change in electric displacement over the change in field, each applied to the relaxed cell. An axis's soft mode is the lowest transverse vibration that gives at least a tenth of the ions' permittivity along it, or else the one that gives most. Where several give about a tenth, a slight change in the forces can change which that is. Even with no strain, a film's plane can split equal vibrations, and so their share. A negative frequency is an imaginary one. A polar distortion is one that allows a polarisation which the ions on their ideal sites wouldn't, and may be only a dopant's off-centring. Shifts are from the nearest ideal sites, less the anions' mean shift. Their polarisation has no part from the electrons, and includes that of the atoms that move around a dopant or vacancy, which isn't ferroelectricity. Space groups hold within 0.012 Å, and coordinations are Hoppe's effective ones. A cell's framework is the bonds of the cations on Ti's sites, up to 1.3 times each one's mean length. The cell counts as its phase while it keeps most of the ideal framework's bonds, gains few others, and keeps roughly its shape, so it may be tilted, distorted, or rebuilt around a dopant.", "known_errors": ["Against measurements, where the first method is judged by marks that were set beforehand. In these checks alone, a cell with any polar distortion counts as having a 1/ε of 0, since none of the measured crystals is ferroelectric.", "1/ε of titanates and KTaO₃ at room temperature, in r²SCAN+rVV10, PBEsol and the LDA: 5 values are off by a mean 46%, 61% and 32%, or with signs −43%, −61% and −12% (mark 20%). That misses. Scored again afterwards, with each polar cell's own permittivity: 5 values are off by a mean 36%, 42% and 32%, or with signs −33%, −41% and −12%.", "1/ε of rutile, titanates and BaZrO₃ under 50 K, in r²SCAN+rVV10, PBEsol and the LDA: 6 values are off by a mean 32%, 49% and 31%, or with signs −27%, −49% and −2.7% (mark 20%). That misses.", "1/ε between undoped oxides or their axes, in r²SCAN+rVV10, PBEsol and the LDA: 20 changes are off by 23%, 24% and 26% of their mean size (mark 50%); the sign is right in 20, 20 and 20 of 20 (mark 80%). That passes. Scored again afterwards, with each polar cell's own permittivity: 20 changes are off by 24%, 26% and 26% of their mean size; the sign is right in 20, 19 and 20 of 20.", "1/ε with doping or alloying, in rutile, perovskites and MgO, where Al in rutile has only a sign, in r²SCAN+rVV10, PBEsol and the LDA: 7 changes are off by 132%, 122% and 136% of their mean size (mark 50%); the sign is right in 8, 5 and 7 of 10 (mark 80%). That misses. Scored again afterwards, with each polar cell's own permittivity: 7 changes are off by 62%, 72% and 63% of their mean size; the sign is right in 8, 6 and 7 of 10.", "Whether a crystal, alloy or strained film is ferroelectric when cold, in r²SCAN+rVV10, PBEsol and the LDA: it's right in 17, 15 and 17 of 19 (mark 80%). That passes.", "Anatase's soft mode under strain, with no measurement on strained rutile, in r²SCAN+rVV10, PBEsol and the LDA: 3 changes are off by 113%, 121% and 62% of their mean size (mark 50%); the sign is right in 3, 3 and 3 of 3 (mark 100%). That misses.", "SrTiO₃'s permittivity between ±1 MV/cm at room temperature, from a fit that is probably extrapolated, and which of two directions in rutile a field lowers more, in r²SCAN+rVV10, PBEsol and the LDA: 1 value is off by 39%, 54% and 17%, or with signs 39%, 54% and 17% (mark 30%); the sign is right in 1, 1 and 1 of 1 (mark 100%). That misses.", "Undoped oxides' soft modes at room temperature, in r²SCAN+rVV10, PBEsol and the LDA: 11 values are off by a mean 17%, 27% and 15%, or with signs −14%, −27% and −9% (mark 15%). That misses.", "Lattice constants from rutile to RuO₂, IrO₂ and SnO₂, in r²SCAN+rVV10, PBEsol and the LDA: 6 changes are off by 10%, 17% and 16% of their mean size (mark 20%); the sign is right in 6, 6 and 6 of 6 (mark 100%). That passes.", "Undoped oxides' lattice constants at room temperature, in r²SCAN+rVV10, PBEsol and the LDA: 12 values are off by a mean 0.2%, 0.3% and 1.2%, or with signs −0.2%, −0.3% and −1.2% (mark 0.5%). That passes.", "Undoped oxides' optical permittivity, which for the first method is PBEsol's on its structure, in r²SCAN+rVV10, PBEsol and the LDA: 7 values are off by a mean 15%, 16% and 15%, or with signs 15%, 16% and 15% (mark 10%). That misses.", "Undoped oxides' gaps, mostly optical ones, in HSE06, the dielectric-dependent hybrid, r²SCAN+rVV10, PBEsol and the LDA: 18 values are off by a mean 8%, 6%, 29%, 42% and 40%, or with signs −2.6%, 3.0%, −29%, −42% and −40% (mark 10%); 11 changes are off by 38%, 20%, 38%, 48% and 43% of their mean size (mark 50%); the sign is right in 10, 11, 10, 9 and 10 of 11 (mark 80%). That passes.", "Undoped SrTiO₃ is slightly ferroelectric here in r²SCAN+rVV10 and PBEsol, but not in the LDA, so a change that undoes this can raise its permittivity. The real crystal isn't polar even when cold, because of its ions' quantum motion, which is left out here.", "A ferroelectric cell's permittivity is that of one frozen domain. So a dopant or strain that makes it more polar can lower it here, and yet raise it at room temperature, by bringing the Curie point nearer. No such permittivity has a check against measurements.", "A finer k-mesh moved a soft mode's force constant by up to 0.1 eV/Å² in rutile, anatase and SrTiO₃, which is about 3% of a permittivity of 100, and 30% of one of 1,000. Equivalent axes can differ by as much. Four cases were repeated whole on finer meshes, which moved their gaps by under 1%.", "In the first 63 repeats in Quantum ESPRESSO, with other potentials, PBEsol's 1/ε differed by a median 3%. Soft crystals differed more: KTaO₃'s permittivity was about 330 here and 2,500 there, and BaO's 109 and 75.", "A doped cell is one arrangement, and not an average over them. So the arrangement, and the cell's shape, can decide the sign of a change, and of a trend with the share.", "The learned potential slightly favours polar forms. Of the first 135 cells that were searched again from another seed, two ended lower, by 1 and 4 meV per formula unit. "], "doubts": ["Some of these results are doubtful; see the notes after them."], "static_permittivity_normal_to_the_film": {"r²SCAN+rVV10": 42.9, "LDA": 48.3}, "principal_static_permittivities": {"r²SCAN+rVV10": [42.9, 430, 430], "LDA": [48.3, 194, 206]}, "normal to the film": {"static_permittivity's_numerical_range": {"r²SCAN+rVV10": [42.1, 43.8], "LDA": [47.3, 49.4]}, "permittivity_between_fields_of_±1_MV_per_cm": {"r²SCAN+rVV10": 44.0, "LDA": 52.6}, "polarisation_gained_in_each_field_uC_per_cm2": {"r²SCAN+rVV10": [3.5, 4.12], "LDA": [3.81, 5.32]}, "energy_stored_in_each_field_J_per_cm3": {"r²SCAN+rVV10": [1.69, 2.17], "LDA": [1.85, 2.96]}}, "its_share_of_the_ions'_permittivity": {"r²SCAN+rVV10": [0.27, 0.27, 0.29], "LDA": [0.36, 0.33, 0.25]}, "gap_eV": {"r²SCAN+rVV10": 2.46, "LDA": 2.1, "HSE06": 3.6, "dielectric-dependent hybrid": 3.68}, "dielectric-dependent_hybrid's_share_of_exact_exchange": 0.178, "space_group": {"r²SCAN+rVV10": "P4, with a polar distortion", "PBEsol": "P1, with a polar distortion", "LDA": "P1, with a polar distortion"}, "a_b_c_A": {"r²SCAN+rVV10": [3.91, 3.91, 4.001], "LDA": [3.864, 3.864, 3.964]}, "angles_deg": {"r²SCAN+rVV10": [90.0, 90.0, 90.0], "LDA": [90.0, 90.0, 90.0]}, "volume_per_formula_unit_A3": {"r²SCAN+rVV10": 61.15, "LDA": 59.19}, "polarisation_of_the_ions'_shifts_by_formal_charges_uC_per_cm2": {"r²SCAN+rVV10": 9.4, "LDA": 8.4}, "as_a_film": {"electrode's_a_A": {"r²SCAN+rVV10": [3.91], "LDA": [3.864]}, "strain_of_a_that_sets_the_plane_percent": {"r²SCAN+rVV10": [-0.91], "LDA": [-0.99]}, "energy_over_the_stress-free_cell_meV_per_formula_unit": {"r²SCAN+rVV10": 1.3, "LDA": 1.4}}, "what_explains_them_in_r²SCAN+rVV10": {"by_element": {"Sr": {"shortest_bond_A": 2.567, "coordination": 10.8, "largest_shift_A": 0.11}, "Hf": {"shortest_bond_A": 2.05, "coordination": 6.0, "largest_shift_A": 0.02}, "Ti": {"shortest_bond_A": 1.855, "coordination": 5.8, "largest_shift_A": 0.12}, "O": {"largest_shift_A": 0.39}}, "framework's_bonds": {"ideal": 24, "lost": 0, "new": 0}, "valence_edge": {"elements'_shares": {"O": 0.97}}, "conduction_edge": {"elements'_shares": {"Ti": 0.96}}}, "changes": {"from": "perovskite SrTiO₃ with 1 Hf for Ti in 4 formula units, as a (001) film at 0% biaxial strain", "1000 over the static permittivity normal to the film": {"r²SCAN+rVV10": 3.9, "LDA": 4.9, "methods_agree_on_the_sign": "yes"}, "the permittivity between fields of ±1 MV/cm normal to the film": {"r²SCAN+rVV10": -13.2, "LDA": -138.4, "methods_agree_on_the_sign": "yes"}, "the gap, in eV": {"r²SCAN+rVV10": -0.19, "LDA": -0.09, "HSE06": -0.19, "dielectric-dependent hybrid": -0.22, "methods_agree_on_the_sign": "yes"}}, "r²SCAN+rVV10_structure": {"cell_A": [[3.91, 3.91, 0.0], [3.91, -3.91, 0.0], [0.0, 0.0, -8.001]], "fractional_positions": {"Sr": "0.0000 0.0000 0.4890; 0.0000 0.0000 0.0061; 0.5000 0.5000 0.4890; 0.5000 0.5000 0.0061", "Hf": "0.0000 0.5000 0.7500", "Ti": "0.0000 0.5000 0.2500; 0.5000 0.0000 0.7372; 0.5000 0.0000 0.2393", "O": "0.0000 0.5000 0.4938; 0.0000 0.5000 0.0091; 0.3064 0.2912 0.7527; 0.5000 0.0000 0.5025; 0.2351 0.2348 0.2524; 0.5000 0.0000 0.0075; 0.2088 0.8064 0.7527; 0.2652 0.7351 0.2524; 0.7912 0.1936 0.7527; 0.6936 0.7088 0.7527; 0.7348 0.2649 0.2524; 0.7649 0.7652 0.2524"}}, "notes_on_the_results": {"doubts": ["The functionals end in different space groups, which adds to their differences.", "The dopants have one of several orientations to the film, the same at every strain. In the stress-free cell, PBEsol's permittivity is 52.7 normal to this plane, and 52.7 to 120 over the planes that are equivalent without dopants or distortions.", "In r²SCAN+rVV10, PBEsol and the LDA the cell is polar, so its permittivity may be a frozen ferroelectric's, and far from that at room temperature."]}, "run_times": ["a search with the learned potential PET-MAD, 3 runs (20 atoms): 65 to 105 s each on 16 vCPUs (AMD EPYC, Intel Xeon).", "PBEsol relaxation in VASP, 6 runs (20 atoms): 229 to 1,332 s each on 16 vCPUs (AMD EPYC, Intel Xeon).", "PBEsol forces on displaced atoms in VASP, 14 runs (20 atoms): 642 to 1,296 s each on 16 vCPUs (AMD EPYC, Intel Xeon).", "r²SCAN+rVV10 relaxation in VASP, 4 runs (20 atoms): 624 to 2,132 s each on 16 vCPUs (AMD EPYC, Intel Xeon).", "PBEsol permittivity and Born charges by perturbation theory in VASP, 3 runs (20 atoms): 614 to 777 s each on 16 vCPUs (AMD EPYC).", "r²SCAN+rVV10 forces on displaced atoms in VASP, 12 runs (20 atoms): 552 to 1,258 s each on 16 vCPUs (AMD EPYC, Intel Xeon).", "r²SCAN+rVV10 relaxation under constant forces in VASP, 2 runs (20 atoms): 804 to 966 s each on 16 vCPUs (AMD EPYC).", "r²SCAN+rVV10 levels on a fine mesh in VASP (20 atoms): 430 s on 16 vCPUs (AMD EPYC).", "PBEsol relaxation under constant forces in VASP, 2 runs (20 atoms): 197 to 460 s each on 16 vCPUs (AMD EPYC).", "PBEsol levels on a fine mesh in VASP, 3 runs (20 atoms): 217 to 279 s each on 16 vCPUs (AMD EPYC).", "LDA relaxation in VASP, 3 runs (20 atoms): 380 to 1,963 s each on 16 vCPUs (AMD EPYC).", "LDA forces on displaced atoms in VASP, 6 runs (20 atoms): 465 to 766 s each on 16 vCPUs (AMD EPYC, Intel Xeon).", "LDA permittivity and Born charges by perturbation theory in VASP (20 atoms): 468 s on 16 vCPUs (Intel Xeon).", "LDA relaxation under constant forces in VASP, 2 runs (20 atoms): 245 to 272 s each on 16 vCPUs (AMD EPYC).", "LDA levels on a fine mesh in VASP (20 atoms): 177 s on 16 vCPUs (AMD EPYC).", "HSE06 single point in VASP, 2 runs (20 atoms): 544 to 623 s each on 32 vCPUs (AMD EPYC).", "dielectric-dependent hybrid single point in VASP (20 atoms): 645 s on 32 vCPUs (AMD EPYC)."]}